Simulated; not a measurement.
{"formula": "Na4Mg(SCN)6", "space_group": "P-31c", "property": "lattice thermal conductivity", "of": {"temperature_K": 600}, "method": {"name": "the phonons' Boltzmann equation with three-phonon, four-phonon and isotope scattering, and wave-like tunnelling between branches, on forces from r²SCAN", "program": "The DFT code, phono3py 4.13 and FourPhonon 1.3, with our own scripts for the force constants", "known_error": "In our tests near 300 K, some in PBEsol, crystals that were too anharmonic for this method or had imaginary modes came out at 0.3 to 4 times the measured value."}, "notes": ["An element's sites are numbered in the order in which the structure lists them.", "Wavevectors q are in the reciprocal axes of the conventional cell.", "The remaining notes are on the crystal's structure and ground state.", "The gap in r²SCAN is typically 20 to 30% too narrow, by our tests."], "caution": "Some of these results are doubtful; see the notes after them.", "values": {"conductivity_W_per_m_K": null}, "structure": {"cell": {"a": 8.609, "c": 13.839}, "sites": [["Na", "2b", 0, 0, 0], ["Na", "2c", "1/3", "2/3", 0.25], ["Na", "4f", "1/3", "2/3", 0.5252], ["Mg", "2d", "2/3", "1/3", 0.25], ["C", "12i", 0.0036, 0.3438, 0.1356], ["N", "12i", 0.1309, 0.4695, 0.6565], ["S", "12i", 0.1608, 0.3529, 0.3918]], "relaxed_in": "r²SCAN", "starting_structure": "a measured one from the Crystallography Open Database"}, "ground_state": {"method": "r²SCAN", "program": "dft", "energy_above_hull_meV_per_atom": 93, "magnetic_order": "none"}, "notes_on_the_results": {"notes": ["The conductivity isn't settled, since at 600 K the calculated widths of its phonons are on average 52.4% of their frequencies, counting none as over 100%, and we trust this perturbation theory only up to 8%. Without four-phonon scattering, whose calculated rates are unsure once they are so high, the mean width would be 8.4%. The fitted force constants give no imaginary phonon.", "The solution itself came to 0.82 W/(m K), as a mean over directions. That and the figures below may be far off, and count as no values. In our tests, crystals that were too anharmonic mostly came out at 0.4 to 0.9 times their measured conductivities, but CuI at 4 times. The force constants were fitted to the forces in 32 randomly displaced supercells, with Born charges found by perturbation theory with r²SCAN.", "By direction, the solution came to 1.02 W/(m K) in the plane of a and b, and 0.42 along c.", "The heat capacity is 1.88 MJ/(m³ K). In displacements as large as classical thermal motion's, the cubic forces are 26% of the harmonic ones. The strongest bonds set that figure, which says little of a loosely held atom. Over all the modes, most of which carry little heat, the phonons' widths are on average 52.4% of their frequencies, and would be 8.4% without four-phonon scattering. Four-phonon collisions make 60% of the scattering of those that carry the heat.", "Half of the heat is carried by phonons below 33 cm⁻¹, and nine tenths below 74, in a spectrum that reaches 2173 and whose widest gap runs from 830 to 2139. Half is carried by free paths of over 2.6 nm, in modes that hold 0.46% of the heat capacity. Half is carried by phonons that are faster than 2.2 km/s, and half by those that live longer than 0.95 ps. These medians follow whichever modes still carry the heat, so more scattering can raise them. Those figures are of the mean over directions. In the worst one, half of the heat is carried by modes that hold 0.22% of the heat capacity, and the carriers' velocities have a median component that way of 1.8 km/s, and their lifetimes a median of 0.84 ps. In the best, those are 0.24%, 1.6 km/s and 0.97 ps.", "By frequency, in steps of 20 cm⁻¹ from zero, the shares of the heat are 11, 54, 21, 4, 2, 2 and 1%, with 4% above 140. By branch, counted from the lowest at each wavevector, the first 6 carry 22, 30, 16, 5, 13 and 0%, and the other 132 together 14%.", "These are the 8 modes with the largest shares of the heat on this mesh of 75 wavevectors, each with its number of equivalent wavevectors, its frequency, speed and lifetime, and their joint share: branch 2 at q = (1/5, 0, 1/3), ×12, 30 cm⁻¹, 2.4 km/s, 1.3 ps, 12.5%; branch 3 at q = (1/5, 0, 0), ×6, 33 cm⁻¹, 3.4 km/s, 0.99 ps, 11.1%; branch 1 at q = (1/5, 0, 1/3), ×12, 25 cm⁻¹, 2.2 km/s, 1.2 ps, 10.0%; branch 5 at q = (1/5, 0, 1/3), ×12, 43 cm⁻¹, 2.2 km/s, 0.87 ps, 7.0%; branch 2 at q = (1/5, 0, 0), ×6, 22 cm⁻¹, 2.3 km/s, 1.2 ps, 6.4%; branch 1 at q = (1/5, 0, 0), ×6, 17 cm⁻¹, 1.8 km/s, 1.4 ps, 4.6%; branch 5 at q = (0, 0, 1/3), ×2, 34 cm⁻¹, 4.1 km/s, 0.81 ps, 4.5%; branch 2 at q = (0, 0, 1/3), ×2, 15 cm⁻¹, 1.9 km/s, 2.6 ps, 3.4%. The modes nearest Γ also stand for the longer waves that the mesh misses, so their shares, and those of the lowest frequencies, depend on the mesh. The four-phonon rates are sampled at random, so the lifetime and share of a mode that is scattered mostly that way can be far off.", "It would be 19% higher without four-phonon scattering, the same with one isotope of each element, and the same by relaxation times. Tunnelling between modes gives 91% of it, or 0.75 W/(m K), which is left out of the shares of the heat above. Our own correction for the longest sound waves, which phono3py's mesh samples poorly, gives 2% of the conductivity. In grains of 100 nm, whose walls scatter every phonon, it is 0.82 W/(m K), or 100% as much. That includes 0.75 W/(m K) of tunnelling, which was calculated again with the walls' scattering added to the modes' widths. Of the heat in those grains, tunnelling aside, half is carried below 33 cm⁻¹ and nine tenths below 76, and the lowest three branches carry 68%. With tunnelling, the conductivity within such a grain is 1.02 W/(m K) along a, 1.02 along b and 0.41 along c. Tunnelling isn't calculated again for the mean values without four-phonon scattering and with one isotope of each element, but is held at 0.75 W/(m K).", "By the fitted force constants, the lowest optical mode at Γ is 45 cm⁻¹, moving the atoms mostly perpendicular to c, with 41% of its kinetic energy on S, 30% on Na (24% on Na3), 16% on N and 13% on C; and the lowest mode of the waves that double the cell, at A, is 23 cm⁻¹, moving the atoms mostly perpendicular to c, with 40% of its kinetic energy on S, 20% on Na (12% on Na3), 19% on N and 15% on C. Under 40 cm⁻¹ the fit can be off by tens of cm⁻¹, and can hide a weak instability. A mode can be low because its atoms are heavy, so these shares needn't show which atom is held most loosely.", "At 600 K its phonons are strongly damped. Heat then also shifts their frequencies, which is left out, and can change the value by a third or more. The widths and the four-phonon share may be too high, and the conductivity too low, since the crystal has stiff bonds, with phonons up to 2173 cm⁻¹, and where such bonds swing, as in a molecular ion, this method can overstate four-phonon scattering.", "A separate calculation of its harmonic spectrum, by frozen waves, found no imaginary mode at its own wavevectors."]}, "run_times": {"this_property": ["Drawing of randomly displaced supercells: 5 s on 4 vCPUs (Intel Xeon).", "r²SCAN single point, 36 runs: from 13 s (138 atoms, 2 k-points) to 62 s (230 atoms, 4 k-points) on 16 vCPUs (AMD EPYC), summing to 15 min.", "r²SCAN DFPT permittivity and Born charges with their ground state (46 atoms, 12 k-points, further k-points of its own for the field's response): 35 s on 16 vCPUs (AMD EPYC).", "phono3py and FourPhonon, phonon Boltzmann transport with three-phonon scattering and randomly sampled four-phonon processes, after a fit of force constants to given forces (46 atoms, 75 three-phonon q-points): 4.7 min on 16 vCPUs (AMD EPYC).", "Together these used 5.4 vCPU-hours."]}}